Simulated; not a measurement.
{"property": "adsorption energy", "adsorbate": "H2S", "adsorbate_name": "hydrogen sulfide", "adsorbate_formula": "H2S", "surface": "bare WC(0001), ending in W", "series": ["Adsorption of the hydrides of Si, P, S and Cl on bare WC(0001), ending in W, changing the element", "Adsorption of H2S on the bare close-packed faces of TiN, TaN and WC, changing the compound"], "definition": "The energy of the slab with one adsorbate, less those of the relaxed clean slab and the free adsorbate, so that a negative one means binding. It has no zero-point, thermal or spin–orbit term.", "method": "Plane-wave PAW DFT, with a dipole correction and Gaussian smearing of 0.2 eV, extrapolated to none. r²SCAN+rVV10 relaxed the slabs at a cutoff of 570 eV with a shifted 2×2 mesh, and their energies are single points with a Γ-centred 3×3 mesh. rev-vdW-DF2, vdW-DF2 and RPBE each relaxed the lowest structure and its references again, with no search of its own (so a looser form may be lower in it) and with the slab scaled to its own lattice, at 510 eV (570 for vdW-DF2). The free adsorbate is in a box, at Γ with 0.01 eV of smearing. The DFT code's cutoffs are the middle of a smooth edge, and its single points have its search for lower electronic states. The slab's runs have no spin.", "slab": "The slab was cut from the bulk crystal, with 7 atomic layers, and W outermost on both sides. The lowest 3 are held at the bulk's places. Its cell has 48 W and 36 C, and one adsorbate on one side, which is 1.14 per nm².", "search": "The learned potential PET-MAD with D3 and another learned potential proposed poses from 208 starts and 24 further moves. DFT took a few steps in 12 trials, and went on to relax 5. The search was for the whole molecule, and didn't look for its reactions, whose products may lie much lower. Starts were put in contact, so a barrier may lie between the gas and a structure here.", "known_errors": "Against 5 measured energies of small molecules on RuO₂, IrO₂ and TiN, r²SCAN+rVV10 failed our check. It missed them by 0.47 eV on average (41% of their mean), mostly binding too strongly. The other methods' errors in the energies were 31% in rev-vdW-DF2, 17% in vdW-DF2 and 36% in RPBE. None of those adsorbates had S. Against the RPA on its own structures, on Cu, Ru, Mo and TiN, r²SCAN+rVV10 bound molecules more strongly by 0.42 eV on average (44%, in 38 cases), and atoms and radicals by 0.45 eV (12%, in 17). rev-vdW-DF2 did so by 21% and 13%. In 70 random cases, two searches that were at least as thorough as this one differed by over 0.05 eV in five (by up to 1.2 eV, or about 50%), and in a sixth only one of them found a minimum with the molecule whole. So a lower structure is missed in a few per cent or more. In 25 cases, 1.3 to 2 times the area moved the energy by 0.02 eV on average (1%), and 0.19 at most. On ten metallic faces two more held layers moved CO's and O's energies by 0.06 eV on average (2%), and by 0.13 at most.", "adsorption_energy_eV": {"r²SCAN+rVV10": -1.28, "rev-vdW-DF2": -1.18, "vdW-DF2": -0.52, "RPBE": -0.56}, "agreement": "The 4 functionals agree on the sign. They span 0.76 eV, or 59% of r²SCAN+rVV10's value.", "lower_product_from_another_start": {"about": "So in r²SCAN+rVV10 the whole adsorbate is at best metastable. The barrier to this wasn't calculated and may be high, and other products may lie lower.", "binding": "It is split into S (bonded to the surface's W) and 2 × H (bonded to the surface's W). Within the adsorbate 2 S–H bonds opened.", "energy_from_the_same_zero_eV": {"r²SCAN+rVV10": -5.58, "rev-vdW-DF2": -5.18, "vdW-DF2": -4.31, "RPBE": -4.44}}, "log10_of_the_desorption_rate_per_s": {"about": "Only an estimate, which takes the binding energy for the barrier. Its prefactor of 1e15 per second is assumed, and could be off by two or three powers of ten. Each 0.1 eV of error in the energy is about another, and r²SCAN+rVV10 mostly binds too strongly, so the true rate is probably higher, and may lie outside the range. A reaction may come first.", "150 °C": {"r²SCAN+rVV10": 0, "range_over_the_functionals": [0, 9]}, "300 °C": {"r²SCAN+rVV10": 4, "range_over_the_functionals": [4, 10]}}, "in_r²SCAN+rVV10": {"geometry": {"about": "A bond here is a distance within 0.4 Å of the sum of two covalent radii, or 0.3 Å with H.", "binding": "Its S is bonded to 2 W of the surface.", "bonds_to_the_surface": {"adsorbate S (which had bonds to 2 H) to surface W (which had 3 C among its neighbours)": {"ang": [2.44, 2.44], "bond_index_ICOBI": [0.47, 0.47]}}, "height_of_its_lowest_S_over_the_outermost_W_ang": 1.98, "its_most_changed_bonds_free_and_adsorbed_ang": {"S–H": [[1.341, 1.377], [1.341, 1.367]]}, "angles_free_and_adsorbed_deg": {"at its bonded S": [[91.9], [93.3]]}, "largest_move_in_the_slab_but_for_H_ang": {"W": 0.05}, "shortest_distance_to_its_periodic_images_ang": 8.08}, "parts_of_the_energy_eV": {"straining_the_slab": 0.08, "straining_the_adsorbate": 0.03, "joining_the_two_in_those_shapes": -1.39}, "rVV10's_term_within_the_whole_eV": -0.26, "bader_charges_e": {"net_on_the_adsorbate's_atoms": -0.31, "at_its_closest_bonds_before_and_after": {"adsorbate S (which had bonds to 2 H)": [0.06, -0.3], "surface W (which had 3 C among its neighbours)": [0.72, 0.83]}}, "dipole_of_the_free_adsorbate_debye": 1.01, "work_function_clean_and_covered_eV": [5.17, 4.22], "d_band_centre_of_the_clean_site_from_the_fermi_level_eV": {"W": 0.42}, "vibrations": {"about": "Harmonic and unscaled. The slab is fixed but for atoms bonded to the adsorbate (unless 6.5 or more times as heavy as their partner), so some modes are partly the slab's. The zero-point change is with all of it fixed. The adsorbed list has only modes with over 12% of their kinetic energy on the adsorbate. Modes against the surface are rough, and those under 100 cm⁻¹ aren't listed.", "free_per_cm": [2717, 2702, 1202], "adsorbed_per_cm": [2388, 2288, 1223, 611, 576, 538, 304, 243, 169, 130, 103], "change_of_zero_point_energy_on_adsorption_eV": 0.1}, "other_relaxed_structures": [{"binding": "Its S is bonded to 1 W of the surface.", "closest_bonds": ["adsorbate S (which had bonds to 2 H) to surface W (which had 3 C among its neighbours), 2.53 Å"], "energy_from_the_same_zero_eV": -1.0}], "structure": {"about": "In Å, from the slab's nearest atom, with z along the outward normal.", "cell_ang": [[10.071, 0.0, 0.0], [-5.035, 8.721, 0.0], [0.0, 0.0, 25.0]], "adsorbate": ["S 0.05 1.48 1.94", "H 1.04 1.49 2.90", "H -0.96 1.48 2.86"], "nearest_atoms_of_the_slab": ["W 0.00 0.00 0.00", "W 0.00 2.97 0.00", "W 2.55 1.49 -0.05", "W -2.55 1.48 -0.04", "C -0.84 1.48 -1.38", "C 1.69 0.03 -1.38", "C 1.69 2.94 -1.39", "W 2.54 -1.43 -0.04", "W 2.54 4.41 -0.05", "W -2.52 4.39 -0.05"]}}, "as_the_other_functionals_relaxed_it": {"rev-vdW-DF2": {"lattice_longer_by_percent": 0.3, "bond_from_its_S_to_W_ang": 2.46}, "vdW-DF2": {"lattice_longer_by_percent": 2.4, "bond_from_its_S_to_W_ang": 2.56}, "RPBE": {"lattice_longer_by_percent": 0.9, "bond_from_its_S_to_W_ang": 2.49}}, "orbital_levels_from_the_vacuum_eV": {"about": "An empty level within 1.2 eV of the vacuum is left out.", "r²SCAN+rVV10": {"free_adsorbate": {"highest_filled": -6.54}}}, "runs_below": "They are those on the slab with its adsorbate, and any that ran out of memory. The references' had like inputs, and are left out with their warnings. The first steps were stopped after six on purpose, which the DFT code can call a failure.", "run_times": ["relaxations with a learned potential, and not DFT (87 atoms): 7 s on one shared H100.", "search for poses with the learned potential PET-MAD-S 1.6.0 and D3 (87 atoms): 362 s on 16 vCPUs (Intel Xeon).", "r²SCAN+rVV10 first steps from several poses in the DFT code, 4 runs (87 atoms): 82 to 326 s each on 8 vCPUs (AMD EPYC).", "r²SCAN+rVV10 relaxation (87 atoms): 131 s on 8 vCPUs (AMD EPYC).", "r²SCAN+rVV10 forces at displaced structures, for vibrations, in the DFT code (87 atoms): 738 s on 8 vCPUs (AMD EPYC).", "r²SCAN+rVV10 single point, 3 runs (87 atoms): 195 to 1,100 s each on 8 vCPUs (AMD EPYC, Intel Xeon).", "rev-vdW-DF2 relaxation, 2 runs (87 atoms): 50 to 98 s each on 8 vCPUs (AMD EPYC, Intel Xeon).", "rev-vdW-DF2 single point, 2 runs (87 atoms): 46 to 56 s each on 8 vCPUs (AMD EPYC).", "vdW-DF2 relaxation, 2 runs (87 atoms): 129 to 270 s each on 8 vCPUs (Intel Xeon).", "vdW-DF2 single point, 2 runs (87 atoms): 81 to 110 s each on 8 vCPUs (AMD EPYC, Intel Xeon).", "RPBE relaxation, 2 runs (87 atoms): 43 to 171 s each on 8 vCPUs (AMD EPYC, Intel Xeon).", "RPBE single point, 2 runs (87 atoms): 138 to 147 s each on 8 vCPUs (Intel Xeon)."]}